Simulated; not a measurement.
{"fragment": "I", "formula": "I", "covered_by": "CH3O*, 12 in the cell, or 7.8 a nm²", "face": "NbSi₂(10-12)", "about": "Part of a network of reactions for the thermal atomic layer deposition of NbSi2 on itself. The slab was cut from the crystal at rev-vdW-DF2's lattice (a = 4.810, c = 6.607 Å), and is 7.6 Å thick, with its lowest 52% of atoms held and Si outermost. In rev-vdW-DF2 it had the lowest surface energy, by only 1 to 3%, of 24 endings of 6 low-index faces that aren't polar, each in its smallest cell, at chemical potentials midway between those of the film's equilibria with its two neighbouring solids. In rev-vdW-DF2's tests of this slab with Cl, CO and an adatom, a finer k-mesh than the energies' moved an energy of adsorption by up to 0.006 eV (0.5%), a wider cell (where the site was the same) by 0.01 eV (1.0%), and more held layers by 0.03 eV (2.5%), where the percentages are of those energies' mean size.", "method": "Plane-wave PAW DFT in our DFT code. rev-vdW-DF2 made the structures and vibrations, from starts that learned potentials proposed, and r²SCAN+rVV10, optB88-vdW and RPBE are single points on those structures. optB88-vdW is close kin to rev-vdW-DF2, so their agreement shows little. RPBE has no dispersion, so it binds large fragments too weakly, to the slab and to each other. A star marks what is adsorbed. Energies are electronic, with no zero-point energy unless they say so. PET-MAD ran with D3 dispersion. The slab is Nb27Si60, with its lowest 45 atoms held, in a cell of 1.53 nm² by 25 Å, with a dipole correction. Its k-mesh is 2×2 shifted for structures and 3×3 shifted for energies, which are extrapolated from a Gaussian smearing of 0.2 eV. Each energy had a search for lower electronic states. rev-vdW-DF2's also tested for a magnet, and the other methods have spin only where it found one. In a bond or a structure the slab's atoms are marked (s) and the layer's (l), and z is from the slab's highest atom under the layer alone. Atoms count as bonded within 1.22 times the sum of their covalent radii plus 0.1 Å, and hollows of different stacking aren't told apart. Wavenumbers are with the slab held still, so by the reduced mass the stretch of a bond to one of its atoms is too low, by up to about half where that atom is much the lighter. The layer is held still too, so the stretch of a heavy atom's bond to one of its light atoms can be several times too low. The layer's copies are spectators, and whatever the equation names is added to them. Every structure has that same count, which stay whole on the slab but are arranged anew, and its energy is taken against the layer alone, as its own search arranged it, which needn't be the lowest way. What is added can squeeze the spectators into the rest of a small cell, which can cost more than on a wide face at this coverage. Only a metal atom that is added, bare or in a complex, may bond to spectators, and not if one of its ligands is their like. Any other bond to one counts as another species, and so as another step. Whether such a layer would form, or last at a process's temperature, isn't tested here.", "the_layer_alone_in_rev-vdW-DF2": {"copies_by_their_bonds": {"O to 1 Nb and 1 Si": 9, "O to 1 Si": 3}, "it_rebuilds_the_face": "It moves atoms of the slab by up to about 1.1 Å."}, "known_errors": ["Against 9 binding energies of H, O and small molecules on Ru, Rh and Ir, derived from measurements, the mean absolute error was 0.33 eV (29% of the mean size) in rev-vdW-DF2, 0.49 (43%) in r²SCAN+rVV10, 0.33 (29%) in optB88-vdW and 0.29 (25%) in RPBE. In rev-vdW-DF2, all of them were too strong. RPBE's error is mostly that of NH₃ and two alkanes, which it binds too weakly or not at all. In rev-vdW-DF2, 7 differences between them of over 0.2 eV (0.61 on average) were 25% off, and 100% had the right sign. So rev-vdW-DF2 missed our pass mark (0.2 eV and 25%, with differences under 50% off and 85% right in sign). Trends between faces are barely tested. No measured case had a halogen, a precursor or a large ligand, or was on Mo or a compound.", "That check is of clean faces. Among spectators only two values were checked, water's binding among O on Ru and CO's barrier to burning among O on Rh (with 0.44 of a layer, against the measured 0.5), and the mean absolute error was 0.18 eV (20% of the mean size) in rev-vdW-DF2, 0.33 (37%) in r²SCAN+rVV10, 0.18 (21%) in optB88-vdW and 0.27 (30%) in RPBE. These are too few for a pass.", "A lower arrangement may exist. A fragment that is no step's reactant has seldom had such a start.", "Of 161 random states and tops on covered faces, a search twice as long from another seed found one lower by over 0.1 eV for 29 (18%), by 1.12 eV at most, and only a higher one for 25. It found one for 1 of the 2 that had none.", "In 14 random cases with no spin in the narrower cells, VASP's r²SCAN+rVV10 gave the saddles' heights over their two ends within 0.008 eV of this program's on average (1.0% of their mean size), and 0.04 eV at worst."], "search": "The learned potential PET-MAD relaxed 118 starts, and then 64 changes to the lowest. Some were set aside, as one of the slab's atoms left its site (5 starts). Another learned potential relaxed the lowest again. DFT relaxed 5 of the proposed structures.", "reaction": "I(g) → I*", "its_energy_eV": {"covered": {"rev-vdW-DF2": -1.81, "r²SCAN+rVV10": -1.85, "optB88-vdW": -1.86, "RPBE": -0.86, "range": "1.00 eV, 63% of their mean size (0.05 eV without RPBE)", "signs": "agree"}, "clean": {"rev-vdW-DF2": -2.82, "r²SCAN+rVV10": -2.89, "optB88-vdW": -2.77, "RPBE": -2.25}}, "rise_from_the_clean_face_eV": {"rev-vdW-DF2": 1.01, "r²SCAN+rVV10": 1.04, "optB88-vdW": 0.91, "RPBE": 1.39, "range": "0.48 eV, 44% of their mean size (0.13 eV without RPBE)", "signs": "agree"}, "in_rev-vdW-DF2": {"bonded": "I to 1 Nb and 1 Si", "bonded_on_the_clean_face": "I to 1 Nb and 1 Si", "bonds_to_the_slab_Å": {"I1–Si(s)": [2.95], "I1–Nb(s)": [2.99]}, "bader_charge_e": -0.45, "work_function_eV": {"the_layer_alone": 2.75, "with_it": 3.04}, "wavenumbers_cm-1": "47 77 98", "to_the_nearest_spectators_Å": ["I1–H(l) 2.92", "I1–H(l) 3.03", "I1–H(l) 3.06"], "structure_Å": "I1 0.00 0.00 1.13; Nb(s) 0.40 -0.91 -1.68; Si(s) 1.30 1.71 -0.89; H(l) 2.01 1.81 2.22; H(l) 2.55 -1.14 2.31; H(l) -1.45 2.45 2.26"}, "notes_on_the_results": {"doubts": ["I*, with the layer, moves an atom of the slab by about 1.1 Å, so it doesn't simply lie on the face as that was cut."]}, "run_times": ["a search for a fragment's layers with the learned potential PET-MAD (197 atoms): 9,747 s on 16 vCPUs (AMD EPYC).", "anneals by molecular dynamics, and relaxations with a learned potential, and not DFT (147 atoms): 68 s on one shared H100.", "relaxations with a learned potential, and not DFT, 2 runs (147 to 148 atoms): 2 s each on one shared H100.", "rev-vdW-DF2 relaxation of a slab in our DFT code, 9 runs (147 to 148 atoms): 140 to 390 s each on 16 vCPUs (AMD EPYC, Intel Xeon).", "rev-vdW-DF2 single point on a slab in our DFT code, with a search for lower electronic states, 3 runs (147 to 148 atoms): 52 to 498 s each on 16 vCPUs (AMD EPYC, Intel Xeon).", "a search for a fragment's poses with the learned potential PET-MAD (88 atoms): 99 s on 16 vCPUs (AMD EPYC).", "a search for a fragment's poses among spectators with the learned potential PET-MAD (148 atoms): 976 s on 16 vCPUs (AMD EPYC).", "r²SCAN+rVV10 single point on a slab in our DFT code, with a search for lower electronic states, 2 runs (147 to 148 atoms): 346 to 360 s each on 16 vCPUs (AMD EPYC, Intel Xeon).", "optB88-vdW single point on a slab in our DFT code, with a search for lower electronic states, 2 runs (147 to 148 atoms): 86 to 119 s each on 16 vCPUs (AMD EPYC, Intel Xeon).", "RPBE single point on a slab in our DFT code, with a search for lower electronic states, 2 runs (147 to 148 atoms): 68 to 70 s each on 16 vCPUs (AMD EPYC, Intel Xeon).", "rev-vdW-DF2 force constants of an adsorbate by finite differences in our DFT code (148 atoms): 134 s on 16 vCPUs (AMD EPYC)."]}